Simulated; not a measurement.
{"formula": "Zr3Ti2Ga3", "space_group": "P6_3/mcm", "property": "dilute substitutional solute", "of": {"solute": "Nb"}, "method": {"name": "r²SCAN supercell, relaxed in a fixed cell and corrected for its strain", "program": "dft", "known_error": "In pure non-magnetic metals, plain r²SCAN missed 22 measured heats of solution by 0.13 eV on average and up to 0.5, 32 changes of volume by 0.6 Å³ and up to 3.8, with transition metals' the worst, and 18 bindings with a vacancy by 0.07 eV and up to 0.2, and all three heats at saturation were 0.3 to 0.7 eV too high; no compound was checked; no magnet was checked in this functional."}, "notes": ["One atom of Nb took the place of one of Ti or Zr or Ga in a ferromagnetic supercell of 48 atoms that repeats every 9.6 Å, and the atoms were relaxed in the fixed cell. Each of three unlike sites was calculated.", "The remaining notes are on the crystal's structure and ground state.", "r²SCAN can give a metal moments that are too large, or that the real one lacks, and can choose the wrong order."], "caution": "The crystal's structure or ground state is in some doubt; see the notes after the results.", "values": {"replaces": "Ti", "heat_of_solution_from_its_element_eV": -0.03, "chemical_potential_of_the_replaced_atom_for_that_heat_from_its_element_eV": -0.19, "heat_of_solution_at_saturation_eV": 0.09, "change_of_volume_Å3_per_solute_atom": 0.3}, "structure": {"cell": {"a": 7.928, "c": 5.491}, "sites": [["Zr", "6g", 0.2443, 0, 0.25], ["Ti", "4d", "1/3", "2/3", 0], ["Ga", "6g", 0.5999, 0, 0.25]], "relaxed_in": "r²SCAN", "starting_structure": "a measured one from the Crystallography Open Database"}, "ground_state": {"method": "r²SCAN", "program": "dft", "energy_above_hull_meV_per_atom": 0, "magnetic_order": "ferromagnetic", "kind_of_order_is_decided_in_this_method": false}, "notes_on_the_results": {"notes": ["Its heat of solution on Ti is −0.03 eV, counted from bcc Nb (space group Im-3m). That is for the growth of the host that favours the solute most, with a chemical potential, counted from the element at 0 K, of −0.19 eV for Ti, in equilibrium with solid ZrGa from the Materials Project. The heat would be 0.07 eV on Zr and 0.61 eV on Ga, in the growth that favours each. So those differences needn't be site preferences. The Nb prefers the site of Ti to that of Zr by 0.10 eV where the host is grown poorest in Ti or Zr, and the site of Ti to that of Zr by 0.33 eV where it is poorest in Ga. At saturation the heat on Ti is 0.09 eV, with chemical potentials, counted from the elements at 0 K, of −0.12 eV for Nb and −0.19 eV for Ti, in equilibrium with solid Zr₃Nb₂Ga₃ (structure by analogy). That heat depends on how stable solid Zr₃Nb₂Ga₃ really is, for which only a predicted structure was used. The higher the heat at saturation, the less dissolves.", "With the Nb on Ti, relaxing moves the nearest atoms: 2 Ti by 0.05 Å inwards; 6 Ga by 0.02 Å outwards. The Nb stays on the site, and as nearest neighbours has 2 Ti at 2.70 Å and 6 Ga at 2.80 Å. By the cell's stress and the host's bulk modulus, each atom of Nb would swell the crystal by 0.3 Å³, or 1% of a mean atom's volume. The Nb has next to no moment. It changes the crystal's net moment by −2.05 μB.", "On Zr the Nb would change the volume by −6.2 Å³, has a moment of 0.11 μB against the host's, and has 5 Ga at 2.72 to 2.96 Å. On Ga it would change the volume by +2.7 Å³, has next to no moment, and has 5 Zr at 2.75 to 3.11 Å, 4 Ti at 2.78 to 2.81 Å and 2 Ga at 2.98 Å.", "No site between the atoms was calculated. Each cell was relaxed again after the Nb had been pushed 0.3 Å off its place, so that no symmetry could hold it. That gained no more than 0.02 eV. A lower form may still have been missed. Zero-point motion and the entropy of vibrations are left out.", "The remaining notes are on the crystal's structure and ground state.", "The magnetic order is undecided, since the lowest states are too close to rank with confidence."]}, "run_times": {"this_property": ["Choice of a supercell: 2 s on 16 vCPUs (AMD EPYC).", "r²SCAN single point, 12 runs (spin-polarised): from 27 s (16 atoms, 588 k-points) to 6.1 min (48 atoms, 196 k-points) on 16 vCPUs (AMD EPYC), summing to 23 min.", "r²SCAN relaxation in a fixed cell, 9 runs (48 atoms, 3×3×3 k-mesh, spin-polarised): from 64 s (4 steps) to 7.9 min (8 steps) on 16 vCPUs (AMD EPYC), summing to 24 min.", "Together these used 13 vCPU-hours.", "Its runs, timed or not, include those on the perfect crystal, but not any shared ones behind its elements' energies and its competing phases."]}}